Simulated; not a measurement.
{"formula": "In2S3", "space_group": "P6_1", "property": "piezoelectric response", "method": {"name": "r²SCAN+rVV10, from the Berry phases and stresses of strained cells, the Born charges and the vibrations at Γ, at 0 K, with the response to a field in r²SCAN", "program": "dft", "known_error": "In our tests of r²SCAN on three crystals like wurtzite, d₃₃ was 2 to 20% from the measured one, and a soft crystal's coefficients, or those whose electrons' and atoms' parts largely cancel, can be much further off."}, "notes": ["The coefficients are the independent ones of one domain, in Voigt's notation, with x along a and y in the plane of a and b. e is for a held strain, and d for a free crystal. Both change sign in the inverted crystal.", "The remaining notes are on the crystal's structure and ground state.", "The gap in r²SCAN+rVV10 is typically 20 to 30% too narrow, by our tests."], "structure": {"cell": {"a": 6.93, "c": 18.528}, "sites": [["In", "6a", -0.0058, 0.2975, 0], ["In", "6a", 0.0231, 0.3545, 0.3597], ["S", "6a", 0.0305, 0.3504, 0.4952], ["S", "6a", 0.0408, 0.3607, 0.1455], ["S", "6a", 0.0716, 0.7306, 0.3558]], "relaxed_in": "r²SCAN+rVV10", "starting_structure": "a guess, made by putting other elements into another crystal's structure, and relaxing or resizing it with learned potentials"}, "values": {"largest_longitudinal_e_C_per_m2": 0.37, "largest_longitudinal_d_pC_per_N": 10.3, "largest_shear_d_pC_per_N": 10.1, "size_of_hydrostatic_d_pC_per_N": 6.2, "largest_longitudinal_g_mV_m_per_N": 80.8, "largest_thickness_coupling_k2_percent": 2.5, "largest_shear_thickness_coupling_k2_percent": 1.4, "largest_clamped_film_e31f_C_per_m2": 0.18, "largest_harvesting_figure_GPa": 0.36, "e_C_per_m2": {"e14": -0.02, "e15": -0.04, "e31": 0.04, "e33": 0.37}, "d_pC_per_N": {"d14": -1.4, "d15": -2.3, "d31": -2.1, "d33": 10.3}, "elastic_constants_GPa": {"C11": 46.5, "C12": 23.8, "C13": 18.4, "C33": 43.2, "C44": 17.1}}, "ground_state": {"method": "r²SCAN+rVV10", "program": "dft", "energy_above_hull_meV_per_atom": 42, "magnetic_order": "none"}, "notes_on_the_results": {"notes": ["The longitudinal e is largest in size along c, at +0.37 C/m². Of that, −0.31 comes from the electrons with the atoms held, and +0.68 from the atoms' shifts, to which the vibration at 145 cm⁻¹ (73% S and 27% In, by kinetic energy) gives +0.61.", "A plate's most nearly longitudinal thickness vibration has a coupling k² of up to 2.5%, with the plate's normal along c. Along it, the static permittivity with the cell held is 14.0, and the stiffness against stretching is 43 GPa. A shear thickness vibration's k² is up to 1.4%, with the normal along any direction 34° from c. Its motion is along (x, y, z) = (0.80, −0.01, −0.60) if the normal lies between x and z, with an e of 0.14 C/m² in size and a stiffness at zero field of 13.7 GPa. The static permittivity along that normal is 12.2.", "In a film that its substrate holds in the plane, the transverse coefficient e₃₁,f, which is the charge on its faces for a stretch in the plane, is up to 0.18 C/m² in size, with the film's normal along any direction 57° from c. With that normal, e₃₁,f is +0.18 C/m² for a stretch along (x, y, z) = (−0.55, −0.09, 0.83) if the normal lies between x and z, against +0.01 for one across that. Of the +0.18, −0.19 comes from the electrons with the atoms held, and +0.37 from the atoms' shifts, to which the vibration at 145 cm⁻¹ (73% S and 27% In, by kinetic energy) gives +0.23. The harvesting figure e₃₁,f²/ε is up to 0.36 GPa, with the normal along any direction 58° from c, where the film's relative permittivity is 9.8.", "In size, the largest longitudinal d is 10.3 pC/N, along c. The largest voltage coefficient g of a plate with electrodes on its faces, which is d over the free crystal's permittivity, both along its normal, is 80.8 mV m/N, along c. The largest shear coefficient of any cut is 10.1 pC/N in size, with the field along any direction 34° from c, and the shear in a plane that contains the field. The hydrostatic coefficient, which is the polarisation that an equal pressure on all sides gives, is 6.2 pC/N in size. For a field along the polar axis, in whichever sense gives the larger result, the least of the three principal strain coefficients is −2.1 pC/N.", "The remaining notes are on the crystal's structure and ground state.", "The crystal lies 42 meV per atom above another structure of this formula, a measured one (COD 4000813) in space group I4_1/amd."]}, "run_times": {"this_property": ["r²SCAN+rVV10 finite-difference Γ-point phonons with their ground state (30 atoms, 32 k-points): 8.5 min on 16 vCPUs (Intel Xeon).", "r²SCAN DFPT permittivity and Born charges with their ground state (30 atoms, 32 k-points, further k-points of its own for the field's response): 42 s on 16 vCPUs (AMD EPYC).", "r²SCAN+rVV10 single point with Berry-phase polarisation, 5 runs (30 atoms, 32 k-points): 15 to 52 s each on 16 vCPUs (Intel Xeon), summing to 2.5 min.", "Together these used 3.1 vCPU-hours."]}}